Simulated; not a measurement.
{"formula": "SrYAuS3", "space_group": "P2_1/m", "property": "effective masses", "method": {"name": "r²SCAN without spin–orbit coupling or phonons, as the bare bands' conductivity masses, averaged over each edge's carriers at 300 K", "program": "The DFT code and BoltzTraP2 26.3.1"}, "notes": ["A carrier's mass is the harmonic mean over directions.", "The distance to the next band is the least at one k-point, among the states within 0.1 eV of the edge.", "Spin–orbit coupling on its heavy atoms can change the masses markedly.", "The remaining notes are on the crystal's structure and ground state.", "The ground state's two gaps alone don't show whether spin–orbit coupling has inverted the bands."], "caution": "Some of these results are doubtful; see the notes after them.", "values": {"electron_mass_mₑ": 0.4, "electron_masses_by_direction_mₑ": {"along b": 0.25, "at 19° from a": 0.37, "at 19° from the normal to the ab plane": 1.3}, "electron_density_of_states_mass_mₑ": 0.44, "effective_density_of_conduction_states_at_300_K_per_cm3": 7.4e+18, "conduction_bottom_at": "Γ", "distance_to_the_next_conduction_band_eV": 0.9, "hole_mass_mₑ": 0.57, "hole_masses_by_direction_mₑ": {"along b": 0.23, "along a": 1.2, "normal to the ab plane": 6.2}, "hole_density_of_states_mass_mₑ": 0.98, "effective_density_of_valence_states_at_300_K_per_cm3": 2.4e+19, "valence_top_at": "Γ", "distance_to_the_next_valence_band_eV": 0.76}, "structure": {"cell": {"a": 7.714, "b": 3.986, "c": 9.595, "beta": 106.53}, "sites": [["Sr", "2e", 0.2515, 0.25, 0.2854], ["Y", "2e", 0.6893, 0.25, 0.1615], ["Au", "2e", 0.126, 0.25, 0.5844], ["S", "2e", 0.061, 0.25, 0.8277], ["S", "2e", 0.5701, 0.25, 0.8653], ["S", "2e", 0.6927, 0.25, 0.4568]], "relaxed_in": "r²SCAN", "starting_structure": "a calculated one from the Open Quantum Materials Database"}, "ground_state": {"method": "r²SCAN", "program": "dft", "energy_above_hull_meV_per_atom": 86, "magnetic_order": "none"}, "notes_on_the_results": {"notes": ["The gap of these bands, 0.32 eV, is well under HSE06's with spin–orbit coupling, 0.84, so a light band's mass is probably too light.", "The remaining notes are on the crystal's structure and ground state.", "In r²SCAN, a gap as narrow as this crystal's is often half the real one, or less."], "on_the_method": {"known_error": "These bands' gap is far from HSE06's, which our tests don't cover, and a light band's mass can then be off by a factor of two or more."}}, "run_times": {"this_property": ["r²SCAN single point with band energies, 6 runs (12 atoms, 80 k-points): from 8 s (bands at 56 k-points) to 17 s (bands at 320 k-points) on 16 vCPUs (AMD EPYC), summing to 80 s.", "BoltzTraP2, band interpolation and Boltzmann transport (12 atoms, 2 bands, 673 irreducible k-points): 20 s on 4 vCPUs (AMD EPYC).", "Together these used 23 vCPU-minutes."]}}